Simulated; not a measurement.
{"series": "The Al adatom on Ru2Al3 (Os2Al3 type)", "what_changes": "the face", "about": "These values are gathered from the members' own records, and the series may have further members that aren't given here. A pair of members is compared in the methods that have both. The methods disagree on it if two put it in opposite orders, each by more than any stated margin, and it's otherwise too close to tell if one is within that margin. Signs are counted likewise. A percentage is null where the mean size is within the margin. Agreement between methods doesn't show that they're right.", "quantities": [{"quantity": "its migration barrier in the easiest direction, in eV", "methods_and_checks": ["Plane-wave DFT, on the structures of each member's meta-GGA, which began from a learned potential's search. PBEsol and RPBE are single points. A migration barrier is the highest saddle of the lowest route found on which the defect advances without end, over the lowest form that has the same atoms, which needn't lie on that route. The faces are bare and relaxed, and are ideal cuts unless a note says otherwise. A plane's energy here is the mean of an ideal cut's two sides, so a single face of another plane can be lower. This method missed its lab check. The main method differed from 11 measured barriers of a metal's own adatom, on faces of Al, Cu, Ir, Rh and W, by 22% on average (9 too high), and gave no value for 1 more. Our limit for passing is 20%. Vacancies, formation energies and compounds' faces are unchecked."], "members": [{"member": "(001)", "note": "Its cell has 112 sites.", "r²SCAN": 0.25, "PBEsol": 0.25, "RPBE": 0.19}, {"member": "(101)"}, {"member": "(103)"}, {"member": "(110)", "note": "Its cell has 125 sites. In r²SCAN the Al adatom on (110) forms for under 0.15 eV, so in equilibrium this face wouldn't stay as it was cut.", "r²SCAN": 1.09, "PBEsol": 1.11, "RPBE": 0.99}, {"member": "(112)", "note": "Its cell has 92 sites. In r²SCAN the Al adatom on (112) forms for under 0.15 eV, so in equilibrium this face wouldn't stay as it was cut. In r²SCAN the Ru vacancy on (112) forms for under 0.15 eV, so in equilibrium this face wouldn't stay as it was cut.", "r²SCAN": 0.92, "PBEsol": 0.82, "RPBE": 0.74}]}, {"quantity": "its activation energy in the easiest direction, with its effective formation from the bulk at the exact composition, in eV", "methods_and_checks": ["Plane-wave DFT, on the structures of each member's meta-GGA, which began from a learned potential's search. PBEsol and RPBE are single points. A migration barrier is the highest saddle of the lowest route found on which the defect advances without end, over the lowest form that has the same atoms, which needn't lie on that route. The faces are bare and relaxed, and are ideal cuts unless a note says otherwise. A plane's energy here is the mean of an ideal cut's two sides, so a single face of another plane can be lower. This method missed its lab check. The main method differed from 11 measured barriers of a metal's own adatom, on faces of Al, Cu, Ir, Rh and W, by 22% on average (9 too high), and gave no value for 1 more. Our limit for passing is 20%. Vacancies, formation energies and compounds' faces are unchecked."], "members": [{"member": "(001)", "note": "Its cell has 112 sites. Among the single defects, which set the chemical potentials: The search found other magnetic states, lower by up to 0.53 eV in r²SCAN, 0.19 eV in PBEsol and 0.26 eV in RPBE. Their energies are used, but their structures weren't relaxed again. r²SCAN tends to overstate metals' magnetism.", "r²SCAN": 2.33, "PBEsol": 2.22, "RPBE": 1.97}, {"member": "(103)"}]}]}